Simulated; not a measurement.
{"formula": "Ga2Te5", "space_group": "I4/m", "property": "point defect", "of": {"defect": "N on Te's site", "site": ["Te", "8h", 0.1855, 0.3303, 0]}, "method": {"name": "r²SCAN+rVV10 supercell at one k-point, searched from several starting structures in PBEsol, corrected for its size, and set against HSE06's band edges", "program": "VASP 6.6.1, with our DFT code for the band edges and the permittivity, and pydefect 0.10.1 for the correction", "known_error": "Twenty-four acceptors' levels were 0.26 eV from measured ones on average, and mostly too deep; formation energies were 0.5 eV off for Schottky and Frenkel pairs, nearly all in halides, and a like calculation of neutral oxygen vacancies was 0.8 eV off."}, "notes": ["Charges from +1 to −1 were calculated, in a supercell of 56 atoms whose images lie 13.2 Å apart. There, at one mean-value k-point, away from Γ, VASP relaxed seven defect structures with PBEsol, and then, with r²SCAN+rVV10, the best at each charge that the defect held. A relaxation stops, often at its first step in the second functional, once it is predicted to gain under 4 meV more in the first or 8 meV in the second, and that gain is counted. One that runs out of steps may have up to 50 meV left. The size correction (after Kumagai and Oba) uses a static permittivity of 13 to 27 by axis. Of two sites it is on the one that is lowest at a charge of −1, by 1.56 eV in PBEsol. Its other charges were started only there, and on another site its levels may differ.", "N₂ is taken as no richer than at 1000 K and 1 bar, and all else is at 0 K.", "Only the nearest neighbours are listed, so longer bonds may be left out.", "The remaining notes are on the crystal's structure and ground state.", "Without spin–orbit coupling, a narrow gap in r²SCAN+rVV10 of a compound of Sb, Te, Hg or Tl can be too wide as well as too narrow."], "caution": "The crystal's structure or ground state is in some doubt; see the notes after the results.", "values": {"host_band_gap_eV": 1.51, "stable_charges": [0, -1], "transition_levels": [{"charges": "0/-1", "above_valence_band_eV": 0.01, "below_conduction_band_eV": 1.5, "kind": "shallow acceptor"}], "formation_energy_with_fermi_level_at_valence_band_top_eV": {"0": 3.35, "-1": 3.37}, "formation_energy_with_fermi_level_in_mid_gap_eV": 2.61, "growth_for_these_energies": {"favours_the_defect": "most", "chemical_potentials_from_elements_at_0_K_eV": {"N": -1.03, "Te": -0.05}, "in_equilibrium_with": ["N₂ gas at 1000 K and 1 bar", "solid Ga₂Te₃ from the Materials Project"]}}, "structure": {"cell": {"a": 8.004, "c": 6.862}, "sites": [["Ga", "4d", 0, 0.5, 0.25], ["Te", "2a", 0, 0, 0], ["Te", "8h", 0.1855, 0.3303, 0]], "relaxed_in": "r²SCAN+rVV10", "starting_structure": "a calculated one from the Materials Project"}, "ground_state": {"method": "r²SCAN+rVV10", "program": "our DFT code", "energy_above_hull_meV_per_atom": 0, "magnetic_order": "none"}, "notes_on_the_results": {"notes": ["Aligned by the mean electrostatic potential, HSE06's valence-band top lies 0.17 eV below r²SCAN+rVV10's, and its conduction-band bottom 0.18 eV above r²SCAN+rVV10's, whose gap is 1.17 eV with the supercell's settings. These values leave out spin–orbit coupling, which narrows the ground state's gap by 0.05 eV. Unless it is said below, a deep level stays put while those edges move, so its depth changes by that edge's shift.", "The level (0/−1) is shallow: no deeper state of its hole was found by a search that began in PBEsol, and a hydrogen-like model with a calculated band mass of 0.44 free-electron masses binds it by roughly 0.014 eV.", "At a charge of −1, it has 2 Ga at 1.93 Å and 1 Te at 2.06 Å, where Te had 2 Ga at 2.64 Å and 1 Te at 3.03 Å, and lies 0.9 Å off the site, and one Te atom has moved 0.8 Å towards the defect's site.", "The remaining notes are on the crystal's structure and ground state.", "Only estimates put some other structures of this formula higher, so one may still be lower. They rest on stored DFT results in our DFT code's r²SCAN, shifted by a fit to the scale of our DFT code's r²SCAN+rVV10. Only the shift depends on structures that a learned potential relaxed."]}, "run_times": {"this_property": ["Our DFT code, r²SCAN single point, 2 runs (7 atoms): 4 s (45 k-points) and 6 s (192 k-points) on 4 vCPUs (AMD EPYC).", "Our DFT code, r²SCAN single point with band energies, 3 runs (7 atoms): from 6 s (45 k-points, bands at 30 k-points) to 7 s (108 k-points, bands at 4 k-points) on 4 vCPUs (AMD EPYC), summing to 20 s.", "Our DFT code, HSE06 single point with band energies (7 atoms, 4×4×4 k-mesh, bands at 3 k-points): 37 s on 16 vCPUs (AMD EPYC).", "Our DFT code, r²SCAN DFPT Γ-point phonons, permittivity and Born charges with their ground state (7 atoms, 96 k-points, 7×7×7 k-mesh for the density and further k-points of its own for the field's response): 48 s on 16 vCPUs (AMD EPYC).", "pydefect, finite-size charge corrections, 6 runs: 2 s each on 4 vCPUs, summing to 12 s.", "Its runs, timed or not, include those on the perfect crystal, and any on an element, but not those behind its hull of competing phases."]}}